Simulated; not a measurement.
{"formula": "Th2Ni4ZnSi3", "space_group": "P-4m2", "property": "electric field gradients and quadrupole couplings", "method": {"name": "r²SCAN", "program": "our DFT code", "known_error": "In our tests on 74 crystals, 83 quadrupole couplings of various elements lay typically 10% from the measured ones, and within 25% four times in five, though small ones can be far off."}, "notes": ["The gradients are for atoms at rest. Vzz is the tensor's principal value of largest size. A coupling is the size of eQVzz/h, for the isotope's tabulated quadrupole moment Q (Stone, IAEA, INDC(NDS)-0833, 2021). A site's number counts its element's sites in the structure's order.", "Spin–orbit coupling is left out, which can move the gradients at and beside Th. In our tests it moved some heavy elements' by next to nothing, and Bi's in Bi₂Se₃ by over half.", "We haven't compared a gradient at Th with measurement, so the known error doesn't cover it."], "caution": "Some of these results are doubtful; see the notes after them.", "values": {"sites": {"Th": {"Vzz_1e21_V_per_m2": 11.5, "asymmetry": 1.0, "isotope": "229Th", "quadrupole_coupling_size_MHz": 868, "highest_NQR_line_MHz": 230}, "Ni1": {"Vzz_1e21_V_per_m2": -1.28, "asymmetry": 0.0, "isotope": "61Ni", "quadrupole_coupling_size_MHz": 5.03, "highest_NQR_line_MHz": 2.51}, "Ni2": {"Vzz_1e21_V_per_m2": -0.61, "asymmetry": 0.0, "isotope": "61Ni", "quadrupole_coupling_size_MHz": 2.4, "highest_NQR_line_MHz": 1.2}, "Ni3": {"Vzz_1e21_V_per_m2": 2.89, "asymmetry": 0.36, "isotope": "61Ni", "quadrupole_coupling_size_MHz": 11.3, "highest_NQR_line_MHz": 5.78}, "Zn": {"Vzz_1e21_V_per_m2": 1.82, "asymmetry": 0.0, "Vzz_axis": "along c", "isotope": "67Zn", "quadrupole_coupling_size_MHz": 5.38, "highest_NQR_line_MHz": 1.61}, "Si1": {"Vzz_1e21_V_per_m2": -1.84, "asymmetry": 0.0}, "Si2": {"Vzz_1e21_V_per_m2": 0.37, "asymmetry": 0.52}}}, "structure": {"cell": {"a": 4.072, "c": 9.542}, "sites": [["Th", "2g", 0, 0.5, 0.2436], ["Ni", "1a", 0, 0, 0], ["Ni", "1b", 0.5, 0.5, 0], ["Ni", "2g", 0, 0.5, 0.63], ["Zn", "1c", 0.5, 0.5, 0.5], ["Si", "1d", 0, 0, 0.5], ["Si", "2g", 0, 0.5, 0.8749]], "relaxed_in": "r²SCAN", "starting_structure": "a calculated one from the Alexandria database"}, "ground_state": {"method": "r²SCAN", "program": "our DFT code", "energy_above_hull_meV_per_atom": 0, "magnetic_order": "none"}, "notes_on_the_results": {"notes": ["The gradient at Ni1, Ni2 and Ni3 is less sure than the known error says. In our repeats of gradients over 0.3 × 10²¹ V/m² that passed our other checks, our DFT code's and VASP's sizes differed by over a quarter at 17 of 48 sites of Ni and 12 of 44 of Ir, against 4% of all others.", "At Th, Ni1, Ni2, Ni3, Si1 and Si2, a coarser mesh of k-points may change the gradient by up to a quarter, or by 0.04 × 10²¹ V/m² where it is small.", "Where the asymmetry is near 1, Vzz's sign and axis say little."]}, "run_times": {"this_property": ["Our DFT code, r²SCAN single point with electric field gradients (10 atoms, 2,352 k-points): 30 s on 16 vCPUs (AMD EPYC).", "Our DFT code, r²SCAN single point with electric field gradients (10 atoms, 1,152 k-points): 49 s on 4 vCPUs (AMD EPYC).", "Together these used 11 vCPU-minutes."]}}